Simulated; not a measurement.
{"formula": "Pd3AuP8", "space_group": "R-3", "property": "electric field gradients and quadrupole couplings", "method": {"name": "r²SCAN", "program": "dft", "known_error": "These runs use's own PAW data, which differ from the ground state's."}, "notes": ["The gradients are for atoms at rest. Vzz is the tensor's principal value of largest size. A coupling is the size of eQVzz/h, for the isotope's tabulated quadrupole moment Q (Stone, IAEA, INDC(NDS)-0833, 2021). A site's number counts its element's sites in the structure's order.", "Spin–orbit coupling is left out, which can move the gradients at and beside Au. In our tests it moved some heavy elements' by next to nothing, and Bi's in Bi₂Se₃ by over half."], "caution": "Some of these results are doubtful; see the notes after them.", "values": {"sites": {"Pd": {"Vzz_1e21_V_per_m2": null}, "Au": {"Vzz_1e21_V_per_m2": -0.95, "asymmetry": 0.0, "Vzz_axis": "along c", "isotope": "197Au", "quadrupole_coupling_size_MHz": 12.6, "highest_NQR_line_MHz": 6.3}, "P1": {"Vzz_1e21_V_per_m2": 1.84, "asymmetry": 0.0}, "P2": {"Vzz_1e21_V_per_m2": -2.04, "asymmetry": 0.73}}}, "structure": {"cell": {"a": 8.189, "c": 10.062}, "sites": [["Pd", "9d", 0.5, 0, 0.5], ["Au", "3b", 0, 0, 0.5], ["P", "6c", 0, 0, 0.1089], ["P", "18f", 0.0205, 0.2657, 0.3671]], "relaxed_in": "r²SCAN", "starting_structure": "a guess, made by putting other elements into another crystal's structure, and relaxing or resizing it with learned potentials"}, "ground_state": {"method": "r²SCAN", "program": "dft", "energy_above_hull_meV_per_atom": 93, "magnetic_order": "none"}, "notes_on_the_results": {"notes": ["In 10²¹ V/m², Vzz comes out as −1.79 (asymmetry 0.24) at Pd. That isn't given as a value, since it's what is left of large parts that cancel, on which our codes have disagreed.", "By Löwdin's projections in the DFT code, Au's d orbitals hold 9.32 electrons, and dxy + dx²−y² − (dxz + dyz)/2 − dz² is −0.04, with z along the axis of Vzz. These counts move charge from anions to cations, so they compare only between sites with like neighbours, and to about 0.03 electron. A positive imbalance makes Vzz more positive, but uneven p orbitals, which aren't counted, often outweigh it.", "The gradient at Au is less sure than the known error says. Those of linear gold(I) were 11 to 38% too small, and those of square-planar gold(III) up to 1.9 mm/s off, most of all where the measured one is near zero.", "At P1 and P2, a coarser mesh of k-points may change the gradient by up to a quarter, or by 0.04 × 10²¹ V/m² where it is small."]}, "run_times": {"this_property": ["r²SCAN single point with electric field gradients (12 atoms, 1,024 k-points): 1.9 min on 4 vCPUs (Intel Xeon).", "r²SCAN single point with electric field gradients on a coarser k-mesh as a check (12 atoms, 432 k-points): 46 s on 4 vCPUs (Intel Xeon).", "r²SCAN single point (12 atoms, 432 k-points): 9 s on 16 vCPUs (AMD EPYC).", "Together these used 13 vCPU-minutes."]}}